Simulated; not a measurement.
{"formula": "MgZn2O3", "space_group": "Imm2", "property": "point defect", "of": {"defect": "Zn on Mg's site"}, "method": {"name": "HSE06 supercell at one k-point, with the atoms held where r²SCAN left them after a search in PBEsol, and corrected for its size", "program": "VASP 6.6.1, with our DFT code for the band gap and the permittivities, and pydefect 0.10.1 for the correction"}, "notes": ["Charges from +2 to −2 were calculated, in a supercell of 54 atoms whose images lie 9.6 Å apart. There, at one mean-value k-point, away from Γ, VASP relaxed 17 defect structures with PBEsol, and then, with r²SCAN, the best at each charge that the defect held. A relaxation stops, often at its first step in the second functional, once it is predicted to gain under 4 meV more in the first or 8 meV in the second, and that gain is counted. One that runs out of steps may have up to 50 meV left. The size correction (after Kumagai and Oba) uses a static permittivity of 7.5 to 7.8 by axis.", "VASP then ran HSE06 on one of the defect's structures and on the perfect cell, with the atoms held. Those are the states that were stable in r²SCAN or might become so, and the hybrid hasn't tested any other charge. The valence-band top is the perfect cell's highest level, moved by r²SCAN's step from its k-point to the true top, and the gap of 3.2 eV is HSE06's by our DFT code.", "An electron that might trap itself beside it wasn't sought. Only the nearest neighbours are listed, so longer bonds may be left out.", "The remaining notes are on the crystal's structure and ground state.", "The gap of an oxide of Zn, Cd, In or tetravalent Sn in r²SCAN is often half the real one."], "caution": "Some of these results are doubtful; see the notes after them.", "structure": {"cell": {"a": 3.231, "b": 9.662, "c": 4.536}, "sites": [["Mg", "2a", 0, 0, 0], ["Zn", "4d", 0, 0.3333, 0.9961], ["O", "2b", 0, 0.5, 0.7443], ["O", "4d", 0, 0.1656, 0.7481]], "relaxed_in": "r²SCAN", "starting_structure": "a calculated one from the Alexandria database"}, "values": {"host_band_gap_eV": 3.21, "stable_charges": [0], "transition_levels": []}, "ground_state": {"method": "r²SCAN", "program": "our DFT code", "energy_above_hull_meV_per_atom": 47, "magnetic_order": "none"}, "notes_on_the_results": {"notes": ["The defect is neutral at every Fermi level, with no level found in the gap. No positive state was found to be stable in the gap. No negative state was found to be stable in the gap.", "Counting from the valence-band top, the study from r²SCAN's energies, in the same gap, has no level in the gap.", "At a charge of 0, it has 4 O at 1.97 Å, where Mg had 4 O at 1.96 Å.", "HSE06 often makes so wide a gap too narrow, by a few tenths of an eV or, in the widest, by over 2 eV, so levels may lie further from one edge or both than is given, and one just inside the true gap may be missed."], "on_the_method": {"known_error": "This sort of defect wasn't checked systematically, but donors' levels deeper than 0.1 eV were 0.3 eV from measured ones on average, and anion vacancies' 0.5 eV."}}, "run_times": {"this_property": ["Our DFT code, r²SCAN single point (6 atoms, 128 k-points): 6 s on 4 vCPUs (AMD EPYC).", "Our DFT code, HSE06 single point with band energies (6 atoms, 135 k-points, bands at 1 k-point): 20 s on 16 vCPUs (AMD EPYC).", "Our DFT code, r²SCAN single point with band energies (6 atoms, 243 k-points, bands at 4 k-points): 9 s on 4 vCPUs (AMD EPYC).", "Our DFT code, r²SCAN DFPT Γ-point phonons, permittivity and Born charges with their ground state (6 atoms, 192 k-points, further k-points of its own for the field's response): 48 s on 4 vCPUs (Intel Xeon 6975P-C).", "pydefect, finite-size charge corrections, 17 runs: 2 to 3 s each on 4 vCPUs (AMD EPYC), summing to 41 s.", "Its runs, timed or not, include those on the perfect crystal, and the semilocal search for the defect's structures."]}}